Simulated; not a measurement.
{"formula": "Sr2Al2SiO7", "space_group": "P2_1", "property": "Seebeck coefficient against doping and temperature", "of": {"carriers": "holes"}, "method": {"name": "Boltzmann equation at a constant relaxation time, on r²SCAN's bands with spin–orbit coupling", "program": "The DFT code and BoltzTraP2 26.3.1", "known_error": "In our only tests with gaps over 1 eV in r²SCAN, on three oxides and TiCoSb, whose gaps reach 2.2 eV, it fell short of all 14 measured coefficients, typically by a third."}, "notes": ["BoltzTraP2 interpolated the bands from 128 k-points that symmetry leaves distinct, and misses further points near the edges by about 1 meV.", "Each mass is that of one parabolic band with as many holes and the same conductivity or Seebeck coefficient.", "The values without an axis are for grains of all orientations side by side. In so low a symmetry the axes are the conductivity's principal ones, which are found anew at each doping and temperature.", "While one sign of carrier conducts, the coefficient depends on how the relaxation time changes with energy, and not on its length. The second set of values has scattering in proportion to the density of states, which in doped crystals missed measurements by more, nearly always falling short, and sometimes had the wrong sign.", "Doping only moves the Fermi level in the static crystal's bands, which is crude at 10²¹ per cm³. Phonon drag and polarons are left out, and whether the crystal can be so doped or so heated isn't calculated.", "The remaining notes are on the crystal's structure and ground state.", "The gap in r²SCAN is typically 20 to 30% too narrow, by our tests."], "caution": "Some of these results are doubtful; see the notes after them.", "values": {"net_doping_per_cm3": [1e+18, 1e+19, 1e+20, 1e+21], "seebeck_coefficient_microvolt_per_K": {"300 K": [735, 536, 339, 149], "600 K": [789, 590, 392, 192], "900 K": [816, 618, 419, 219]}, "seebeck_coefficient_with_scattering_by_density_of_states_microvolt_per_K": {"300 K": [671, 473, 279, 107], "600 K": [759, 561, 363, 171], "900 K": [803, 604, 406, 210]}, "seebeck_coefficient_by_axis_microvolt_per_K": {"best conducting": {"300 K": [737, 539, 342, 156], "600 K": [795, 597, 398, 200], "900 K": [818, 619, 421, 220]}, "second": {"300 K": [734, 536, 338, 138], "600 K": [777, 579, 380, 179], "900 K": [810, 612, 413, 214]}, "third": {"300 K": [713, 515, 320, 150], "600 K": [799, 601, 403, 210], "900 K": [838, 639, 441, 244]}}, "conductivity_over_relaxation_time_1e18_per_ohm_m_s": {"300 K": [0.0043, 0.043, 0.42, 3.8], "600 K": [0.0029, 0.029, 0.28, 2.6], "900 K": [0.0021, 0.021, 0.21, 1.9]}, "conductivity_over_relaxation_time_by_axis_1e18_per_ohm_m_s": {"best conducting": {"300 K": [0.0071, 0.071, 0.7, 6.3], "600 K": [0.005, 0.05, 0.49, 4.6], "900 K": [0.0037, 0.037, 0.37, 3.4]}, "second": {"300 K": [0.0052, 0.052, 0.51, 4.7], "600 K": [0.0033, 0.033, 0.32, 2.9], "900 K": [0.0023, 0.023, 0.23, 2.1]}, "third": {"300 K": [0.00062, 0.0062, 0.06, 0.47], "600 K": [0.0004, 0.004, 0.04, 0.37], "900 K": [0.00032, 0.0032, 0.032, 0.3]}}, "fermi_level_below_the_valence_band_top_eV": {"300 K": [-0.16, -0.1, -0.04, 0.03], "600 K": [-0.38, -0.26, -0.14, -0.01], "900 K": [-0.61, -0.43, -0.26, -0.07]}, "conductivity_mass_in_electron_masses": {"300 K": [6.6, 6.6, 6.6, 7.4], "600 K": [9.8, 9.8, 9.9, 11], "900 K": [13, 13, 13, 15]}, "seebeck_mass_in_electron_masses": {"300 K": [6.5, 6.5, 6.5, 6.0], "600 K": [4.9, 4.9, 4.9, 4.5], "900 K": [4.0, 4.0, 4.0, 3.8]}, "highest_power_factor_over_relaxation_time_1e10_W_per_m_K2_s": {"300 K": 8.7, "600 K": 9.6, "900 K": 9.3}, "doping_at_that_power_factor_per_cm3": {"300 K": 7e+20, "600 K": 1e+21, "900 K": 1e+21}, "seebeck_coefficient_at_that_power_factor_microvolt_per_K": {"300 K": 177, "600 K": 192, "900 K": 219}, "gap_of_these_bands_eV": 4.95}, "structure": {"cell": {"a": 5.268, "b": 7.836, "c": 7.846, "beta": 89.62}, "sites": [["Sr", "2a", 0.0042, 0, 0.0976], ["Sr", "2a", 0.0164, 0.6779, 0.4224], ["Al", "2a", 0.4669, 0.4763, 0.6074], ["Al", "2a", 0.499, 0.3344, 0.2466], ["Si", "2a", 0.4571, 0.1924, 0.8915], ["O", "2a", 0.2077, 0.9774, 0.388], ["O", "2a", 0.2392, 0.6932, 0.1045], ["O", "2a", 0.3141, 0.6655, 0.6788], ["O", "2a", 0.3186, 0.42, 0.4139], ["O", "2a", 0.3196, 0.2529, 0.0718], ["O", "2a", 0.3274, 0.0066, 0.8467], ["O", "2a", 0.3386, 0.3222, 0.7499]], "relaxed_in": "r²SCAN", "starting_structure": "a calculated one from the Materials Project"}, "ground_state": {"method": "r²SCAN", "program": "dft", "energy_above_hull_meV_per_atom": 0, "magnetic_order": "none"}, "notes_on_the_results": {"notes": ["The holes are so heavy that they may hop rather than move in bands, which the calculation assumes.", "The bands have a gap of 4.95 eV, against a gap of 4.96 eV without spin–orbit coupling.", "Within 0.3 eV of their top, the valence bands have maxima at the zone-boundary point k = (0.5, 0, 0) (one valley), at the zone-boundary point k = (0.5, 0, 0) (one valley, 0.04 eV lower), at a point near k = (0.47, 0.25, 0.46) (2 valleys, 0.26 eV lower) and at the zone-boundary point k = (0.5, 0.5, 0) (one valley, 0.30 eV lower). Here k is in the reciprocal axes of the conventional cell. Valleys with a barrier of under 15 meV between them count as one.", "The highest power factor is sought among the dopings of 10¹⁷ to 10²¹ per cm³ that give the coefficient the carriers' own sign, and leave the Fermi level within 0.5 eV of the gap. At 600 and 900 K it is still rising at one of those limits."]}, "run_times": {"this_property": ["r²SCAN+SOC single point with band energies, 3 runs (24 atoms, 24 k-points): from 39 s (bands at 44 k-points) to 66 s (bands at 82 k-points) on 16 vCPUs (AMD EPYC), summing to 2.5 min.", "BoltzTraP2, band interpolation and Boltzmann transport (24 atoms, 28 bands, 128 irreducible k-points): 6 s on 4 vCPUs (Intel Xeon).", "BoltzTraP2, band interpolation and search for valleys (24 atoms, 28 bands, 128 irreducible k-points): 2 s on 4 vCPUs (Intel Xeon).", "Together these used 40 vCPU-minutes."]}}